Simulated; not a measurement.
{"subject": "Diffusion of Zr along the Σ3 (112)[1-10] symmetric tilt boundary of Cu (fcc)", "series": ["Solutes and the host's own atoms diffusing along the Σ3 (112)[1-10] symmetric tilt boundary of Cu (fcc), in which the moving element changes", "Diffusion of Zr along grain boundaries of Cu (fcc), in which the boundary changes", "Diffusion of Zr along the Σ3 (112)[1-10] symmetric tilt boundary of metals, in which the host changes"], "method": "Plane-wave PAW r²SCAN, at a cutoff of 450 eV, with no spin–orbit coupling, zero-point energy, tunnelling or entropy. The periodic cell has 232 sites and one defect, 8.0 Å from its images. Its size is fixed, as are the atoms at its second boundary, 21.3 Å away. The perfect crystal's cell has 108 sites, and meshes that are about as dense. A learned potential proposed the defect's forms and the hops between them, some of several atoms at once, within about 4.5 Å of the boundary. An optimiser of ours then relaxed on r²SCAN's forces the forms that might be lowest, and the forms and saddles of the lowest routes, aiming at 0.03 eV/Å, on 6 k-points and with a Gaussian smearing of 0.25 eV. Those runs had no spin. It passed by those of the host's hops that the potential, corrected by the case's DFT results, put about 0.3 eV or more under their route's top. Hops in which atoms pass from site to site in a ring round the cell were left out. Each relaxed hop was traced from end to end, in steps that move no atom by more than about 1 Å, so a short one may have no points but its ends and its top. No frequencies were calculated. Each energy is a single point on 21 k-points, with a search for lower electronic states, extrapolated from a smearing of 0.15 eV. There the program solves a few k-points and interpolates to the rest, and the search's trials take a coarser mesh. The other methods are such single points on r²SCAN's deciding structures, on 21 k-points, scaled to their own volume of Cu: PBEsol (360 eV, lengths × 0.9964) and RPBE (360 eV, lengths × 1.0269). Lengths, charges and moments are r²SCAN's. A route is a chain of hops that carries Zr on without end, at least partly along the named direction, and its migration barrier is its highest point over that defect's lowest form. A guest and its vacancy or extra atom travel together, within about half the cell's width, so routes on which they part are left out. Each activation energy counts from the lowest state in its own cell, so where the boundary binds the mover it can have a higher one than the crystal and still carry more. An activation energy adds the cost of forming that defect from the lowest state of Zr in the same cell, with the host's atoms taken from or given to the perfect crystal.", "known_errors": "In random cases without a gap, a second search, twice as hard and on another potential, changed the easiest direction's value by 0.03 eV on average (2% of the mean value), and by over 0.1 eV in 4 of 32, and the other direction's by 0.02 eV on average (1% of the mean value), and by over 0.1 eV in 3 of 32. In tests, mostly of metals' grain boundaries, a new search in a cell of about twice the area changed the easiest direction's value by 0.15 eV on average (8% of the mean value), and by over 0.1 eV in 7 of 12, and the other direction's by 0.13 eV on average (6% of the mean value), and by over 0.1 eV in 3 of 11. One ordered boundary or interface at 0 K isn't a real one, which is more disordered and has many routes.", "lab_check": "This sort missed its lab check, of activation energies in metals. Differences between guests in one metal were off by 0.41 eV, or 148% of their measured size. Differences between metals' self-diffusion were off by 0.50 eV, or 54% of their measured size. Most guests' measurements are of the triple product, which includes segregation, and were compared with the route's top over the guest in the perfect crystal. The median of three of our higher-energy boundaries stood for a polycrystal. Each was taken in its easiest direction, though a real polycrystal needs the harder ones too.", "clean_boundary": {"method": "r²SCAN", "crystal": "fcc", "sigma": 3, "disorientation_deg": 60.0, "energy_J_m2": 0.657, "excess_volume_A": 0.1, "work_of_separation_J_m2": 2.94, "roomiest_hole_radius_A": 1.91, "roomiest_hole_radius_in_the_bulk_A": 1.79, "repeat_in_coincidence_cells": 1, "found_by": "A search of 1,000 trials on interatomic potentials, ranked by the learned PET-MAD, varied the grains' slide, the boundary's number of atoms and its repeat, at the crystal's composition. r²SCAN relaxed the lowest candidates, and this is the lowest of those that ended soundly, or the simplest that ties with it."}, "doubts": ["Some of these results are doubtful; see the notes after them."], "in_the_perfect_crystal": [{"defect": "Zr on a site", "searched": {"PET-MAD": {"starts": 5, "forms": 1}, "r²SCAN": {"forms": 1}}, "forms": [{"form": "A", "Zr": {"neighbours_A": {"Cu": [2.63, 2.63, 2.63, 2.63, 2.63, 2.63, 2.63, 2.63, 2.63, 2.63, 2.64, 2.64]}, "next_atom_beyond_those_A": 3.56, "Voronoi_volume_A3": 12.9, "from_the_nearest_Cu_site_A": 0.0, "Bader_charge_e": 1.51}, "over_the_lowest_form_eV": {"r²SCAN": 0.0}}], "lowest_form_over_the_lowest_state_of_Zr_here_eV": {"r²SCAN": 0.0, "PBEsol": 0.0, "RPBE": 0.0}}, {"defect": "Zr in place of Cu, with one Cu vacancy", "searched": {"PET-MAD": {"starts": 20, "forms": 6, "paths": 9}, "r²SCAN": {"forms": 2, "paths": 2}}, "forms": [{"form": "A", "Zr": {"neighbours_A": {"Cu": [2.57, 2.57, 2.57, 2.57, 2.64, 2.64, 2.74, 2.74, 2.74, 2.74, 2.83]}, "next_atom_beyond_those_A": 3.25, "Voronoi_volume_A3": 14.6, "from_the_nearest_Cu_site_A": 0.35, "Bader_charge_e": 1.55}, "emptiest_Cu_site_before_it_was_emptied": {"neighbours_A": {"Cu": [2.53, 2.53, 2.53, 2.53, 2.53, 2.53, 2.53, 2.53, 2.53, 2.53, 2.53, 2.53]}, "next_atom_beyond_those_A": 3.58, "Voronoi_volume_A3": 11.4}, "nearest_atom_to_that_site_now_A": 2.18, "Zr_to_that_A": 2.18, "over_the_lowest_form_eV": {"r²SCAN": 0.0}}, {"form": "B", "Zr": {"neighbours_A": {"Cu": [2.62, 2.63, 2.63, 2.63, 2.63, 2.63, 2.63, 2.64, 2.64, 2.64, 2.65, 2.65]}, "next_atom_beyond_those_A": 3.54, "Voronoi_volume_A3": 12.9, "from_the_nearest_Cu_site_A": 0.03, "Bader_charge_e": 1.51}, "emptiest_Cu_site_before_it_was_emptied": {"neighbours_A": {"Cu": [2.53, 2.53, 2.53, 2.53, 2.53, 2.53, 2.53, 2.53, 2.53, 2.53, 2.53, 2.53]}, "next_atom_beyond_those_A": 3.58, "Voronoi_volume_A3": 11.4}, "nearest_atom_to_that_site_now_A": 2.42, "Zr_to_that_A": 4.36, "over_the_lowest_form_eV": {"r²SCAN": 0.24}}], "lowest_form_over_the_lowest_state_of_Zr_here_eV": {"r²SCAN": 0.86, "PBEsol": 0.96, "RPBE": 0.81}, "main_hops": [{"hop": 1, "between_forms": ["A", "A"], "atoms_that_move_A": [["Zr", 1.84]], "Zr_at_the_top": {"neighbours_A": {"Cu": [2.49, 2.49, 2.5, 2.5, 2.8, 2.81, 2.81, 2.81]}, "next_atom_beyond_those_A": 3.27, "Voronoi_volume_A3": 15.7, "Bader_charge_e": 1.59}, "top_over_its_two_ends_eV": {"r²SCAN": [0.28, 0.28]}, "top_over_the_lowest_form_eV": {"r²SCAN": 0.28}}, {"hop": 2, "between_forms": ["A", "B"], "atoms_that_move_A": [["Cu", 2.4]], "Cu_at_the_top": {"neighbours_A": {"Cu": [2.33, 2.34, 2.35, 2.35]}, "next_atom_beyond_those_A": 2.7, "Voronoi_volume_A3": 14.4, "Bader_charge_e": -0.0}, "top_over_its_two_ends_eV": {"r²SCAN": [0.7, 0.45]}, "top_over_the_lowest_form_eV": {"r²SCAN": 0.7}}], "lowest_route_in_any_direction": {"hops_in_a_repeat": 7, "repeat_A": 2.53, "highest_hop": 2, "migration_barrier_eV": {"r²SCAN": 0.7, "PBEsol": 0.71, "RPBE": 0.58}}}, {"defect": "Zr as an interstitial, or on a site beside an interstitial Cu atom", "not_calculated": "The learned potential put this defect's forms, and any routes that it found, over 1 eV above another's."}], "at_the_boundary": [{"defect": "Zr on a site", "searched": {"PET-MAD": {"starts": 28, "forms": 11}, "r²SCAN": {"forms": 2}}, "forms": [{"form": "A", "Zr": {"height_A": 0.83, "neighbours_A": {"Cu": [2.59, 2.64, 2.65, 2.66, 2.67, 2.67, 2.68, 2.68]}, "next_atom_beyond_those_A": 2.95, "Voronoi_volume_A3": 14.5, "from_the_nearest_Cu_site_A": 0.15, "Bader_charge_e": 1.62}, "over_the_lowest_form_eV": {"r²SCAN": 0.0}}], "lowest_form_over_the_lowest_state_of_Zr_here_eV": {"r²SCAN": 0.0, "PBEsol": 0.0, "RPBE": 0.0}}, {"defect": "Zr in place of Cu, with one Cu vacancy", "searched": {"PET-MAD": {"starts": 272, "forms": 221, "paths": 401}, "r²SCAN": {"forms": 20, "paths": 21, "further_tops_looked_at": 11}}, "forms": [{"form": "A", "Zr": {"height_A": 1.54, "neighbours_A": {"Cu": [2.55, 2.67, 2.67, 2.73, 2.73, 2.86, 2.87, 2.91, 2.92, 2.94, 2.94, 3.08, 3.08, 3.09]}, "next_atom_beyond_those_A": 3.34, "Voronoi_volume_A3": 15.9, "from_the_nearest_Cu_site_A": 0.99, "Bader_charge_e": 1.66}, "emptiest_Cu_site_before_it_was_emptied": {"height_A": 0.14, "neighbours_A": {"Cu": [2.41, 2.44, 2.49, 2.49, 2.53, 2.53, 2.54, 2.54, 2.55, 2.55, 2.56]}, "next_atom_beyond_those_A": 3.46, "Voronoi_volume_A3": 11.7}, "nearest_atom_to_that_site_now_A": 1.46, "Zr_to_that_A": 1.46, "over_the_lowest_form_eV": {"r²SCAN": 0.0}}, {"form": "B", "Zr": {"height_A": 0.59, "neighbours_A": {"Cu": [2.62, 2.63, 2.63, 2.74, 2.74, 2.77, 2.77, 2.86, 2.86, 2.99, 2.99, 3.17, 3.17, 3.37, 3.37, 3.38]}, "next_atom_beyond_those_A": 3.76, "Voronoi_volume_A3": 16.1, "from_the_nearest_Cu_site_A": 0.32, "Bader_charge_e": 1.64}, "emptiest_Cu_site_before_it_was_emptied": {"height_A": 0.14, "neighbours_A": {"Cu": [2.41, 2.44, 2.49, 2.49, 2.53, 2.53, 2.54, 2.54, 2.55, 2.55, 2.56]}, "next_atom_beyond_those_A": 3.46, "Voronoi_volume_A3": 11.7}, "nearest_atom_to_that_site_now_A": 2.06, "Zr_to_that_A": 2.21, "over_the_lowest_form_eV": {"r²SCAN": 0.18}}, {"form": "C", "Zr": {"height_A": 0.92, "neighbours_A": {"Cu": [2.56, 2.6, 2.62, 2.7, 2.76, 2.79, 2.8, 2.85, 2.87, 2.95, 2.98, 3.05, 3.1, 3.28]}, "next_atom_beyond_those_A": 3.62, "Voronoi_volume_A3": 16.0, "from_the_nearest_Cu_site_A": 0.4, "Bader_charge_e": 1.63}, "emptiest_Cu_site_before_it_was_emptied": {"height_A": 0.87, "neighbours_A": {"Cu": [2.44, 2.45, 2.45, 2.5, 2.5, 2.53, 2.53, 2.56, 2.71, 2.71, 2.79, 2.79]}, "next_atom_beyond_those_A": 3.19, "Voronoi_volume_A3": 12.0}, "nearest_atom_to_that_site_now_A": 2.01, "Zr_to_that_A": 2.18, "over_the_lowest_form_eV": {"r²SCAN": 0.42}}, {"form": "D", "Zr": {"height_A": 0.88, "neighbours_A": {"Cu": [2.6, 2.61, 2.63, 2.65, 2.67, 2.68, 2.7, 2.7, 2.87, 2.87, 2.92, 2.92, 2.94]}, "next_atom_beyond_those_A": 3.25, "Voronoi_volume_A3": 14.2, "from_the_nearest_Cu_site_A": 0.26, "Bader_charge_e": 1.59}, "emptiest_Cu_site_before_it_was_emptied": {"height_A": 0.14, "neighbours_A": {"Cu": [2.41, 2.44, 2.49, 2.49, 2.53, 2.53, 2.54, 2.54, 2.55, 2.55, 2.56]}, "next_atom_beyond_those_A": 3.46, "Voronoi_volume_A3": 11.7}, "nearest_atom_to_that_site_now_A": 2.0, "Zr_to_that_A": 3.73, "over_the_lowest_form_eV": {"r²SCAN": 0.66}}, {"form": "E", "Zr": {"height_A": 0.71, "neighbours_A": {"Cu": [2.52, 2.53, 2.64, 2.66, 2.68, 2.68, 2.77, 2.83, 2.86, 2.88, 3.04, 3.07]}, "next_atom_beyond_those_A": 3.49, "Voronoi_volume_A3": 15.3, "from_the_nearest_Cu_site_A": 0.54, "Bader_charge_e": 1.58}, "emptiest_Cu_site_before_it_was_emptied": {"height_A": 0.92, "neighbours_A": {"Cu": [2.42, 2.42, 2.45, 2.45, 2.45, 2.45, 2.49, 2.49, 2.52, 2.53, 2.53, 2.93]}, "next_atom_beyond_those_A": 3.57, "Voronoi_volume_A3": 11.0}, "nearest_atom_to_that_site_now_A": 1.92, "Zr_to_that_A": 1.92, "over_the_lowest_form_eV": {"r²SCAN": 0.67}}, {"form": "F", "Zr": {"height_A": 0.52, "neighbours_A": {"Cu": [2.43, 2.56, 2.56, 2.7, 2.7, 2.89, 2.89, 2.93, 2.97, 2.97, 3.06, 3.07]}, "next_atom_beyond_those_A": 3.21, "Voronoi_volume_A3": 15.8, "from_the_nearest_Cu_site_A": 0.93, "Bader_charge_e": 1.63}, "emptiest_Cu_site_before_it_was_emptied": {"height_A": 1.11, "neighbours_A": {"Cu": [2.45, 2.45, 2.47, 2.47, 2.48, 2.51, 2.51, 2.53, 2.53, 2.56, 2.56]}, "next_atom_beyond_those_A": 3.45, "Voronoi_volume_A3": 11.6}, "nearest_atom_to_that_site_now_A": 1.62, "Zr_to_that_A": 1.62, "over_the_lowest_form_eV": {"r²SCAN": 0.75}}, {"form": "G", "Zr": {"height_A": 0.2, "neighbours_A": {"Cu": [2.57, 2.62, 2.62, 2.62, 2.64, 2.67, 2.68, 2.68, 2.69, 2.69, 2.77]}, "next_atom_beyond_those_A": 3.36, "Voronoi_volume_A3": 13.9, "from_the_nearest_Cu_site_A": 0.26, "Bader_charge_e": 1.54}, "emptiest_Cu_site_before_it_was_emptied": {"height_A": 1.11, "neighbours_A": {"Cu": [2.45, 2.45, 2.47, 2.47, 2.48, 2.51, 2.51, 2.53, 2.53, 2.56, 2.56]}, "next_atom_beyond_those_A": 3.45, "Voronoi_volume_A3": 11.6}, "nearest_atom_to_that_site_now_A": 2.28, "Zr_to_that_A": 3.8, "over_the_lowest_form_eV": {"r²SCAN": 1.09}}, {"form": "H", "Zr": {"height_A": 1.01, "neighbours_A": {"Cu": [2.57, 2.59, 2.6, 2.62, 2.62, 2.64, 2.67, 2.67, 2.73, 2.82, 2.93, 3.2, 3.22]}, "next_atom_beyond_those_A": 3.26, "Voronoi_volume_A3": 14.0, "from_the_nearest_Cu_site_A": 0.47, "Bader_charge_e": 1.56}, "emptiest_Cu_site_before_it_was_emptied": {"height_A": 2.53, "neighbours_A": {"Cu": [2.41, 2.46, 2.48, 2.5, 2.5, 2.53, 2.53, 2.53, 2.53, 2.58, 2.58]}, "next_atom_beyond_those_A": 3.49, "Voronoi_volume_A3": 11.7}, "nearest_atom_to_that_site_now_A": 2.07, "Zr_to_that_A": 3.91, "over_the_lowest_form_eV": {"r²SCAN": 1.32}}], "main_hops": [{"hop": 1, "between_forms": ["C", "C"], "atoms_that_move_A": [["Zr", 1.82]], "Zr_at_the_top": {"height_A": 0.94, "neighbours_A": {"Cu": [2.47, 2.54, 2.68, 2.77, 2.77, 2.77, 2.86, 2.86, 3.1, 3.11]}, "next_atom_beyond_those_A": 3.19, "Voronoi_volume_A3": 17.1, "Bader_charge_e": 1.64}, "top_over_its_two_ends_eV": {"r²SCAN": [0.25, 0.25]}, "top_over_the_lowest_form_eV": {"r²SCAN": 0.67}}, {"hop": 2, "between_forms": ["D", "B"], "atoms_that_move_A": [["Cu", 2.46]], "Cu_at_the_top": {"height_A": 0.34, "neighbours_A": {"Cu": [2.31, 2.38, 2.4, 2.51, 2.6, 2.65, 2.7], "Zr": [2.69]}, "next_atom_beyond_those_A": 3.02, "Voronoi_volume_A3": 13.6, "Bader_charge_e": -0.09}, "top_over_its_two_ends_eV": {"r²SCAN": [0.13, 0.61]}, "top_over_the_lowest_form_eV": {"r²SCAN": 0.79}}, {"hop": 3, "between_forms": ["G", "F"], "atoms_that_move_A": [["Cu", 2.51], ["Zr", 1.14], ["Cu", 0.9]], "Zr_at_the_top": {"height_A": 0.23, "neighbours_A": {"Cu": [2.56, 2.6, 2.61, 2.66, 2.66, 2.67, 2.68, 2.69, 2.75, 2.77, 2.79]}, "next_atom_beyond_those_A": 3.1, "Voronoi_volume_A3": 13.9, "Bader_charge_e": 1.56}, "top_over_its_two_ends_eV": {"r²SCAN": [0.44, 0.77]}, "top_over_the_lowest_form_eV": {"r²SCAN": 1.52}}, {"hop": 4, "between_forms": ["H", "E"], "atoms_that_move_A": [["Cu", 2.26], ["Cu", 2.11], ["Cu", 2.08]], "Cu_at_the_top": {"height_A": 1.52, "neighbours_A": {"Cu": [2.39, 2.48, 2.53, 2.56, 2.62, 2.72, 2.78, 2.79, 2.79, 2.8, 2.91]}, "next_atom_beyond_those_A": 3.16, "Voronoi_volume_A3": 14.1, "Bader_charge_e": 0.07}, "top_over_its_two_ends_eV": {"r²SCAN": [0.35, 1.01]}, "top_over_the_lowest_form_eV": {"r²SCAN": 1.68}}], "lowest_route_along_[1-10]": {"hops_in_a_repeat": 5, "repeat_A": {"[1-10]": 2.53, "[11-1]": 0.0}, "highest_hop": 2, "migration_barrier_eV": {"r²SCAN": 0.79, "PBEsol": 0.83, "RPBE": 0.64}}, "lowest_route_along_[11-1]": {"hops_in_a_repeat": 16, "repeat_A": {"[1-10]": 0.0, "[11-1]": 6.19}, "highest_hop": 4, "migration_barrier_eV": {"r²SCAN": 1.68, "PBEsol": 1.72, "RPBE": 1.38}}}, {"defect": "Zr as an interstitial, or on a site beside an interstitial Cu atom", "searched": {"PET-MAD": {"starts": 194, "forms": 71, "paths": 385}, "r²SCAN": {"forms": 17, "paths": 5, "further_tops_looked_at": 10}}, "forms": [{"form": "A", "Zr": {"height_A": 0.77, "neighbours_A": {"Cu": [2.6, 2.63, 2.66, 2.67, 2.68, 2.68, 2.68, 2.7, 2.87, 2.95, 3.07, 3.11, 3.19]}, "next_atom_beyond_those_A": 3.28, "Voronoi_volume_A3": 14.9, "from_the_nearest_Cu_site_A": 0.11, "Bader_charge_e": 1.62}, "Cu_atom_farthest_off_a_site": {"height_A": 0.13, "neighbours_A": {"Cu": [2.22, 2.22, 2.32, 2.35, 2.36, 2.48, 2.49, 2.51, 2.64, 2.86]}, "next_atom_beyond_those_A": 3.35, "Voronoi_volume_A3": 10.9, "from_the_nearest_Cu_site_A": 1.28}, "Zr_to_that_A": 3.46, "host_atoms_well_off_their_sites": 2, "over_the_lowest_form_eV": {"r²SCAN": 0.0}}, {"form": "B", "Zr": {"height_A": 1.96, "neighbours_A": {"Cu": [2.6, 2.63, 2.67, 2.67, 2.68, 2.68, 2.68, 2.7, 2.87, 2.96, 3.06, 3.11, 3.2]}, "next_atom_beyond_those_A": 3.27, "Voronoi_volume_A3": 14.9, "from_the_nearest_Cu_site_A": 0.77, "Bader_charge_e": 1.62}, "Cu_atom_farthest_off_a_site": {"height_A": 1.07, "neighbours_A": {"Cu": [2.22, 2.22, 2.33, 2.35, 2.35, 2.48, 2.49, 2.51, 2.65, 2.85]}, "next_atom_beyond_those_A": 3.35, "Voronoi_volume_A3": 10.9, "from_the_nearest_Cu_site_A": 1.54}, "Zr_to_that_A": 3.47, "host_atoms_well_off_their_sites": 7, "over_the_lowest_form_eV": {"r²SCAN": 0.01}}, {"form": "C", "Zr": {"height_A": 0.8, "neighbours_A": {"Cu": [2.58, 2.64, 2.64, 2.65, 2.66, 2.67, 2.69, 2.69]}, "next_atom_beyond_those_A": 2.96, "Voronoi_volume_A3": 14.7, "from_the_nearest_Cu_site_A": 0.13, "Bader_charge_e": 1.61}, "Cu_atom_farthest_off_a_site": {"height_A": 0.1, "neighbours_A": {"Cu": [2.22, 2.23, 2.32, 2.32, 2.33, 2.43, 2.46, 2.49, 2.77, 2.79]}, "next_atom_beyond_those_A": 3.33, "Voronoi_volume_A3": 10.7, "from_the_nearest_Cu_site_A": 1.34}, "Zr_to_that_A": 4.16, "host_atoms_well_off_their_sites": 3, "over_the_lowest_form_eV": {"r²SCAN": 0.04}}, {"form": "D", "Zr": {"height_A": 1.99, "neighbours_A": {"Cu": [2.58, 2.64, 2.65, 2.65, 2.65, 2.67, 2.68, 2.68]}, "next_atom_beyond_those_A": 2.96, "Voronoi_volume_A3": 14.7, "from_the_nearest_Cu_site_A": 0.73, "Bader_charge_e": 1.61}, "Cu_atom_farthest_off_a_site": {"height_A": 1.1, "neighbours_A": {"Cu": [2.21, 2.22, 2.32, 2.32, 2.33, 2.43, 2.47, 2.49, 2.77, 2.78]}, "next_atom_beyond_those_A": 3.33, "Voronoi_volume_A3": 10.7, "from_the_nearest_Cu_site_A": 1.65}, "Zr_to_that_A": 4.17, "host_atoms_well_off_their_sites": 6, "over_the_lowest_form_eV": {"r²SCAN": 0.05}}, {"form": "E", "Zr": {"height_A": 0.14, "neighbours_A": {"Cu": [2.56, 2.62, 2.63, 2.65, 2.69, 2.7, 2.7, 2.71, 2.73, 2.74, 2.8, 2.99]}, "next_atom_beyond_those_A": 3.27, "Voronoi_volume_A3": 14.3, "from_the_nearest_Cu_site_A": 0.47, "Bader_charge_e": 1.58}, "Cu_atom_farthest_off_a_site": {"height_A": 1.12, "neighbours_A": {"Cu": [2.2, 2.31, 2.33, 2.37, 2.46, 2.47, 2.55, 2.66, 2.75], "Zr": [2.7]}, "next_atom_beyond_those_A": 3.33, "Voronoi_volume_A3": 11.6, "from_the_nearest_Cu_site_A": 1.4}, "Zr_to_that_A": 2.7, "host_atoms_well_off_their_sites": 4, "over_the_lowest_form_eV": {"r²SCAN": 0.43}}, {"form": "F", "Zr": {"height_A": 1.18, "neighbours_A": {"Cu": [2.49, 2.51, 2.51, 2.51, 2.61]}, "next_atom_beyond_those_A": 2.99, "Voronoi_volume_A3": 15.2, "from_the_nearest_Cu_site_A": 1.3, "Bader_charge_e": 1.62}, "host_atoms_well_off_their_sites": 4, "over_the_lowest_form_eV": {"r²SCAN": 0.74}}, {"form": "G", "Zr": {"height_A": 0.2, "neighbours_A": {"Cu": [2.35, 2.51, 2.51, 2.56, 2.56, 2.82, 2.82, 2.9, 2.91, 2.95, 2.96, 3.02, 3.03, 3.1, 3.11]}, "next_atom_beyond_those_A": 3.58, "Voronoi_volume_A3": 13.8, "from_the_nearest_Cu_site_A": 1.08, "Bader_charge_e": 1.57}, "Cu_atom_farthest_off_a_site": {"height_A": 2.1, "neighbours_A": {"Cu": [2.24, 2.24, 2.31, 2.53, 2.53, 2.56, 2.56, 2.63, 2.64], "Zr": [2.35]}, "next_atom_beyond_those_A": 3.08, "Voronoi_volume_A3": 11.0, "from_the_nearest_Cu_site_A": 1.32}, "Zr_to_that_A": 2.35, "host_atoms_well_off_their_sites": 3, "over_the_lowest_form_eV": {"r²SCAN": 1.24}}], "main_hops": [{"hop": 1, "between_forms": ["A", "F"], "atoms_that_move_A": [["Cu", 2.35], ["Cu", 1.55], ["Zr", 1.32]], "Zr_at_the_top": {"height_A": 1.15, "neighbours_A": {"Cu": [2.52, 2.55, 2.57, 2.68, 2.7, 2.72, 2.76, 2.78, 2.83, 2.85, 3.02, 3.05, 3.09]}, "next_atom_beyond_those_A": 3.3, "Voronoi_volume_A3": 14.4, "Bader_charge_e": 1.58}, "top_over_its_two_ends_eV": {"r²SCAN": [0.86, 0.12]}, "top_over_the_lowest_form_eV": {"r²SCAN": 0.86}}, {"hop": 2, "between_forms": ["one that isn't listed", "one that isn't listed"], "atoms_that_move_A": [["Cu", 2.18], ["Zr", 1.81], ["Cu", 1.27]], "Zr_at_the_top": {"height_A": 1.16, "neighbours_A": {"Cu": [2.35, 2.55, 2.57, 2.57, 2.59, 2.78, 2.8, 2.87, 2.88, 2.9, 3.02]}, "next_atom_beyond_those_A": 3.06, "Voronoi_volume_A3": 14.0, "Bader_charge_e": 1.56}, "top_over_the_lowest_form_eV": {"r²SCAN": 1.37}}, {"hop": 3, "between_forms": ["E", "G"], "atoms_that_move_A": [["Cu", 2.18], ["Zr", 1.75], ["Cu", 1.2]], "Zr_at_the_top": {"height_A": 0.03, "neighbours_A": {"Cu": [2.35, 2.55, 2.57, 2.57, 2.59, 2.78, 2.81, 2.87, 2.88, 2.9, 3.02, 3.05, 3.06]}, "next_atom_beyond_those_A": 3.14, "Voronoi_volume_A3": 14.0, "Bader_charge_e": 1.56}, "top_over_its_two_ends_eV": {"r²SCAN": [0.96, 0.15]}, "top_over_the_lowest_form_eV": {"r²SCAN": 1.39}}], "lowest_route_along_[1-10]": {"hops_in_a_repeat": 5, "repeat_A": {"[1-10]": 2.53, "[11-1]": 0.0}, "highest_hop": 1, "migration_barrier_eV": {"r²SCAN": 0.86, "PBEsol": 0.88, "RPBE": 0.74}}, "lowest_route_along_[11-1]": {"hops_in_a_repeat": 6, "repeat_A": {"[1-10]": 0.0, "[11-1]": 6.19}, "highest_hop": 3, "migration_barrier_eV": {"r²SCAN": 1.39, "PBEsol": 1.42, "RPBE": 1.16}}}], "result": {"in the perfect crystal": {"carried_in_r²SCAN_by": "Zr in place of Cu, with one Cu vacancy", "activation_energy_eV": {"r²SCAN": 1.56, "PBEsol": 1.67, "RPBE": 1.38}}, "along [1-10]": {"carried_in_r²SCAN_by": "Zr in place of Cu, with one Cu vacancy", "activation_energy_eV": {"r²SCAN": 1.12, "PBEsol": 1.19, "RPBE": 0.97}}, "along [11-1]": {"carried_in_r²SCAN_by": "Zr in place of Cu, with one Cu vacancy", "activation_energy_eV": {"r²SCAN": 2.01, "PBEsol": 2.08, "RPBE": 1.71}}, "segregation_energy_eV_negative_if_bound": {"r²SCAN": -0.71, "PBEsol": -0.65, "RPBE": -0.56}, "easiest_top_over_the_lowest_state_in_the_perfect_crystal_eV": {"r²SCAN": 0.41, "PBEsol": 0.55, "RPBE": 0.41}, "easiest_direction_less_the_perfect_crystal_eV": {"r²SCAN": -0.43, "PBEsol": -0.48, "RPBE": -0.41}, "agreement": "The methods agree on the sign. In r²SCAN, PBEsol and RPBE the activation energy is lower along the boundary. They span 0.07 eV, or 15% of the largest.", "with_the_segregation_energy_counted": {"about": "That difference plus the segregation energy is the change in the activation energy of the flux of Zr, while it's dilute and in equilibrium with the perfect crystal. A strongly bound one soon fills its sites, and then gains less.", "easiest_direction_less_the_perfect_crystal_eV": {"r²SCAN": -1.14, "PBEsol": -1.13, "RPBE": -0.98}, "agreement": "The methods agree on the sign. In r²SCAN, PBEsol and RPBE that flux has a lower activation energy along the boundary. They span 0.16 eV, or 14% of the largest."}, "log10_rates": {"about": "The common logarithm of (kT/h) exp(−E/kT), per second, with that activation energy as E. The prefactor is assumed, and entropies and correlation are left out, so it may be off by a few powers of ten.", "at_100_C": {"easiest direction": {"r²SCAN": -2.2, "PBEsol": -3.2, "RPBE": -0.2, "spread": 3.0}, "perfect crystal": {"r²SCAN": -8.2, "PBEsol": -9.7, "RPBE": -5.7, "spread": 4.0}}, "at_400_C": {"easiest direction": {"r²SCAN": 4.8, "PBEsol": 4.2, "RPBE": 5.9, "spread": 1.7}, "perfect crystal": {"r²SCAN": 1.5, "PBEsol": 0.6, "RPBE": 2.8, "spread": 2.2}}}}, "structures": {"of": "Zr in place of Cu, with one Cu vacancy, at the boundary, relaxed in r²SCAN", "cell_A": [[5.0567, 6.1932, 0.0], [-5.0567, 6.1932, 0.0], [0.0, 0.0, 42.5377]], "boundary_at_z_A": 21.27, "symbols": "Cu Cu Cu Cu Cu Cu Cu Cu Cu Cu Cu Cu Cu Cu Cu Cu Cu Cu Cu Cu Cu Cu Cu Cu Cu Cu Cu Cu Cu Cu Cu Cu Cu Cu Cu Cu Cu Cu Cu Cu Cu Cu Cu Cu Cu Cu Cu Cu Cu Cu Cu Cu Cu Cu Cu Cu Cu Cu Cu Cu Cu Cu Cu Cu Cu Cu Cu Cu Cu Cu Cu Cu Cu Cu Cu Cu Cu Cu Cu Cu Cu Cu Cu Cu Cu Cu Cu Cu Cu Cu Cu Cu Cu Cu Cu Cu Cu Cu Cu Cu Cu Cu Cu Cu Cu Cu Cu Cu Cu Cu Cu Cu Cu Cu Cu Cu Cu Cu Cu Cu Cu Cu Cu Cu Cu Cu Cu Cu Cu Cu Cu Cu Cu Cu Cu Cu Cu Cu Cu Cu Cu Cu Cu Cu Cu Cu Cu Cu Cu Cu Cu Cu Cu Cu Cu Cu Cu Cu Cu Cu Cu Cu Cu Cu Cu Cu Cu Cu Cu Cu Cu Cu Cu Cu Cu Cu Cu Cu Cu Cu Cu Cu Cu Cu Cu Cu Cu Cu Cu Cu Cu Cu Cu Cu Cu Cu Cu Cu Cu Cu Cu Cu Cu Cu Cu Cu Cu Cu Cu Cu Cu Cu Cu Cu Cu Cu Cu Cu Cu Cu Cu Cu Cu Cu Cu Cu Cu Cu Cu Cu Zr", "lowest_form_A": [[-1.26, 10.34, 0.87], [-2.53, 6.25, 0.92], [-2.53, 9.82, 40.98], [-1.26, 11.95, 41.42], [-1.26, 8.12, 42.4], [1.26, 4.15, 0.87], [0.0, 0.06, 0.92], [0.0, 3.63, 40.98], [1.26, 5.76, 41.42], [1.26, 1.93, 42.4], [1.26, 10.34, 0.87], [0.0, 6.25, 0.92], [0.0, 9.82, 40.98], [1.26, 11.95, 41.42], [1.26, 8.12, 42.4], [3.79, 10.34, 0.87], [2.53, 6.25, 0.92], [2.53, 9.82, 40.98], [3.79, 11.95, 41.42], [3.79, 8.12, 42.4], [-2.53, 8.52, 2.02], [-1.26, 6.56, 2.95], [-2.53, 10.67, 3.25], [-1.26, 8.69, 4.21], [-2.52, 6.63, 5.03], [-1.26, 10.76, 5.56], [-2.53, 8.72, 6.4], [-1.26, 6.64, 7.16], [-2.53, 10.78, 7.81], [-1.26, 8.72, 8.58], [-2.53, 6.64, 9.32], [-1.26, 10.78, 10.02], [-2.53, 8.71, 10.77], [-1.26, 6.65, 11.51], [-2.52, 10.77, 12.21], [-1.26, 8.71, 12.97], [-2.53, 6.65, 13.69], [-1.26, 10.77, 14.41], [-2.51, 8.71, 15.18], [-1.27, 6.66, 15.87], [-2.49, 10.78, 16.63], [-1.27, 8.75, 17.5], [-2.54, 6.62, 18.02], [-2.56, 8.54, 19.71], [-1.27, 6.48, 20.13], [-1.27, 8.2, 21.99], [-2.49, 12.1, 22.1], [-2.51, 9.96, 23.27], [-1.27, 12.0, 24.19], [-2.52, 7.86, 24.56], [-1.27, 9.88, 25.47], [-2.53, 11.96, 26.29], [-1.27, 7.83, 26.86], [-2.52, 9.88, 27.68], [-1.27, 11.95, 28.44], [-2.52, 7.82, 29.11], [-1.27, 9.88, 29.88], [-2.53, 11.94, 30.61], [-1.27, 7.81, 31.31], [-2.53, 9.87, 32.06], [-1.27, 11.94, 32.79], [-2.53, 7.81, 33.5], [-1.26, 9.87, 34.25], [-2.53, 11.93, 34.97], [-1.26, 7.8, 35.68], [-2.53, 9.87, 36.46], [-1.26, 11.92, 37.15], [-2.53, 7.8, 37.85], [-1.26, 9.86, 38.68], [-2.53, 11.91, 39.31], [-1.26, 7.8, 40.01], [0.0, 2.32, 2.02], [1.27, 0.37, 2.95], [0.0, 4.47, 3.25], [1.27, 2.5, 4.21], [0.0, 0.44, 5.03], [1.27, 4.57, 5.57], [0.0, 2.53, 6.4], [1.27, 0.45, 7.16], [0.0, 4.58, 7.81], [1.27, 2.52, 8.58], [0.0, 0.45, 9.32], [1.27, 4.58, 10.02], [0.0, 2.52, 10.77], [1.27, 0.45, 11.5], [0.0, 4.58, 12.21], [1.27, 2.52, 12.96], [-0.0, 0.45, 13.68], [1.28, 4.58, 14.4], [0.01, 2.51, 15.14], [1.25, 0.45, 15.86], [0.0, 4.57, 16.55], [1.29, 2.5, 17.33], [-0.03, 0.46, 18.06], [1.26, 4.54, 18.69], [0.07, 2.61, 19.5], [1.19, 0.3, 20.15], [1.3, 4.06, 21.11], [1.23, 1.86, 22.23], [-0.02, 5.97, 22.12], [0.02, 3.78, 23.32], [1.27, 5.79, 24.16], [0.03, 1.68, 24.71], [1.28, 3.69, 25.5], [0.0, 5.76, 26.26], [1.28, 1.63, 26.9], [0.0, 3.68, 27.68], [1.26, 5.75, 28.43], [0.0, 1.62, 29.12], [1.26, 3.68, 29.87], [-0.0, 5.75, 30.6], [1.26, 1.62, 31.31], [-0.0, 3.68, 32.06], [1.26, 5.74, 32.79], [-0.0, 1.61, 33.5], [1.26, 3.68, 34.25], [-0.0, 5.74, 34.97], [1.26, 1.61, 35.68], [0.0, 3.67, 36.46], [1.26, 5.73, 37.15], [0.0, 1.61, 37.85], [1.26, 3.67, 38.68], [0.0, 5.72, 39.31], [1.26, 1.61, 40.01], [0.0, 8.52, 2.02], [1.27, 6.56, 2.95], [0.0, 10.67, 3.25], [1.27, 8.69, 4.21], [0.0, 6.63, 5.03], [1.27, 10.76, 5.57], [0.0, 8.72, 6.4], [1.26, 6.64, 7.16], [0.0, 10.78, 7.81], [1.26, 8.72, 8.58], [0.0, 6.64, 9.32], [1.26, 10.78, 10.02], [-0.0, 8.71, 10.77], [1.26, 6.64, 11.5], [-0.0, 10.77, 12.21], [1.26, 8.71, 12.96], [0.0, 6.64, 13.69], [1.25, 10.77, 14.4], [-0.02, 8.71, 15.18], [1.27, 6.64, 15.86], [-0.04, 10.78, 16.63], [1.23, 8.69, 17.33], [0.0, 6.62, 18.02], [1.25, 10.73, 18.7], [0.03, 8.54, 19.71], [1.33, 6.5, 20.15], [1.22, 10.25, 21.11], [1.28, 8.06, 22.24], [-0.05, 12.1, 22.1], [-0.03, 9.96, 23.27], [1.24, 11.99, 24.16], [-0.02, 7.86, 24.56], [1.24, 9.89, 25.5], [-0.01, 11.96, 26.29], [1.25, 7.83, 26.9], [-0.01, 9.88, 27.68], [1.26, 11.95, 28.43], [-0.01, 7.82, 29.11], [1.26, 9.87, 29.87], [-0.0, 11.94, 30.61], [1.26, 7.81, 31.31], [-0.0, 9.87, 32.06], [1.26, 11.94, 32.79], [-0.0, 7.81, 33.5], [1.26, 9.87, 34.25], [0.0, 11.93, 34.97], [1.26, 7.8, 35.68], [0.0, 9.87, 36.46], [1.26, 11.92, 37.15], [0.0, 7.8, 37.85], [1.26, 9.86, 38.68], [0.0, 11.91, 39.31], [1.26, 7.8, 40.01], [2.53, 8.52, 2.02], [3.8, 6.56, 2.95], [2.53, 10.67, 3.25], [3.8, 8.7, 4.21], [2.53, 6.63, 5.03], [3.8, 10.76, 5.57], [2.53, 8.72, 6.4], [3.8, 6.64, 7.16], [2.53, 10.78, 7.81], [3.79, 8.72, 8.59], [2.53, 6.65, 9.32], [3.79, 10.78, 10.02], [2.53, 8.71, 10.77], [3.79, 6.64, 11.49], [2.52, 10.77, 12.21], [3.79, 8.71, 12.96], [2.53, 6.64, 13.68], [3.79, 10.77, 14.38], [2.52, 8.7, 15.14], [3.79, 6.65, 15.86], [2.52, 10.76, 16.55], [3.79, 8.7, 17.32], [2.56, 6.65, 18.06], [3.79, 10.74, 18.71], [2.45, 8.8, 19.5], [3.79, 7.14, 20.38], [3.79, 10.15, 21.16], [3.78, 8.02, 22.61], [2.53, 12.16, 22.12], [2.5, 9.98, 23.32], [3.79, 11.97, 24.17], [2.49, 7.87, 24.71], [3.79, 9.88, 25.51], [2.52, 11.96, 26.26], [3.79, 7.82, 26.92], [2.52, 9.88, 27.68], [3.79, 11.95, 28.42], [2.52, 7.82, 29.12], [3.79, 9.88, 29.86], [2.53, 11.94, 30.6], [3.79, 7.81, 31.31], [2.53, 9.87, 32.06], [3.79, 11.93, 32.78], [2.53, 7.81, 33.5], [3.79, 9.87, 34.25], [2.53, 11.93, 34.97], [3.79, 7.8, 35.68], [2.53, 9.87, 36.46], [3.79, 11.92, 37.15], [2.53, 7.8, 37.85], [3.79, 9.86, 38.68], [2.53, 11.91, 39.31], [3.79, 7.8, 40.01], [-1.27, 10.87, 19.73]], "top_of_the_easiest_route_A": [[-1.26, 10.34, 0.87], [-2.53, 6.25, 0.92], [-2.53, 9.82, 40.98], [-1.26, 11.95, 41.42], [-1.26, 8.12, 42.4], [1.26, 4.15, 0.87], [0.0, 0.06, 0.92], [0.0, 3.63, 40.98], [1.26, 5.76, 41.42], [1.26, 1.93, 42.4], [1.26, 10.34, 0.87], [0.0, 6.25, 0.92], [0.0, 9.82, 40.98], [1.26, 11.95, 41.42], [1.26, 8.12, 42.4], [3.79, 10.34, 0.87], [2.53, 6.25, 0.92], [2.53, 9.82, 40.98], [3.79, 11.95, 41.42], [3.79, 8.12, 42.4], [-2.53, 8.51, 2.02], [-1.26, 6.55, 2.95], [-2.52, 10.66, 3.25], [-1.26, 8.68, 4.2], [-2.53, 6.61, 5.02], [-1.26, 10.74, 5.56], [-2.53, 8.69, 6.39], [-1.26, 6.61, 7.14], [-2.53, 10.74, 7.79], [-1.26, 8.68, 8.57], [-2.53, 6.6, 9.3], [-1.27, 10.73, 10.0], [-2.53, 8.66, 10.75], [-1.27, 6.59, 11.48], [-2.53, 10.72, 12.19], [-1.27, 8.65, 12.94], [-2.53, 6.58, 13.66], [-1.27, 10.7, 14.38], [-2.54, 8.64, 15.13], [-1.26, 6.57, 15.82], [-2.54, 10.69, 16.59], [-1.27, 8.62, 17.31], [-2.53, 6.54, 17.96], [-1.23, 10.69, 18.73], [-2.55, 8.55, 19.5], [-1.27, 6.38, 20.07], [-2.11, 10.43, 20.92], [-2.53, 12.31, 22.19], [-2.62, 10.14, 23.36], [-1.27, 12.15, 24.21], [-2.55, 8.03, 24.71], [-1.29, 10.05, 25.54], [-2.55, 12.11, 26.31], [-1.28, 7.97, 26.96], [-2.54, 10.02, 27.73], [-1.27, 12.08, 28.46], [-2.54, 7.94, 29.16], [-1.27, 9.99, 29.92], [-2.54, 12.05, 30.64], [-1.27, 7.91, 31.35], [-2.54, 9.96, 32.09], [-1.27, 12.02, 32.81], [-2.54, 7.88, 33.53], [-1.27, 9.94, 34.28], [-2.53, 11.99, 34.99], [-1.27, 7.86, 35.7], [-2.53, 9.91, 36.47], [-1.27, 11.96, 37.16], [-2.53, 7.84, 37.86], [-1.26, 9.88, 38.69], [-2.53, 11.93, 39.31], [-1.26, 7.81, 40.02], [0.0, 2.32, 2.02], [1.27, 0.36, 2.95], [0.0, 4.46, 3.25], [1.27, 2.48, 4.2], [0.0, 0.42, 5.02], [1.26, 4.54, 5.56], [0.0, 2.5, 6.39], [1.26, 0.42, 7.14], [-0.0, 4.55, 7.8], [1.26, 2.48, 8.57], [-0.0, 0.41, 9.3], [1.26, 4.54, 10.0], [-0.0, 2.47, 10.75], [1.26, 0.4, 11.48], [0.0, 4.52, 12.19], [1.26, 2.46, 12.94], [-0.01, 0.39, 13.66], [1.26, 4.51, 14.39], [-0.01, 2.44, 15.13], [1.26, 0.38, 15.82], [0.01, 4.49, 16.58], [1.24, 2.44, 17.33], [-0.01, 0.37, 17.99], [1.27, 4.49, 18.88], [-0.05, 2.44, 19.54], [1.24, 0.35, 20.1], [1.12, 2.42, 21.72], [0.07, 5.82, 22.05], [-0.04, 3.86, 23.41], [1.21, 5.98, 24.2], [0.0, 1.81, 24.74], [1.24, 3.86, 25.56], [-0.03, 5.92, 26.31], [1.25, 1.78, 26.96], [-0.01, 3.82, 27.74], [1.25, 5.88, 28.47], [-0.01, 1.75, 29.17], [1.25, 3.8, 29.91], [-0.01, 5.85, 30.64], [1.26, 1.72, 31.35], [-0.01, 3.77, 32.09], [1.26, 5.83, 32.81], [-0.0, 1.69, 33.53], [1.26, 3.74, 34.28], [-0.0, 5.8, 34.99], [1.26, 1.67, 35.7], [-0.0, 3.72, 36.48], [1.26, 5.77, 37.16], [-0.0, 1.64, 37.86], [1.26, 3.69, 38.69], [0.0, 5.74, 39.31], [1.27, 1.62, 40.02], [0.0, 8.51, 2.02], [1.27, 6.55, 2.95], [0.0, 10.66, 3.25], [1.27, 8.68, 4.2], [0.0, 6.61, 5.02], [1.27, 10.74, 5.56], [0.0, 8.69, 6.39], [1.26, 6.61, 7.14], [-0.0, 10.74, 7.8], [1.26, 8.68, 8.57], [-0.0, 6.6, 9.3], [1.26, 10.73, 10.0], [-0.0, 8.66, 10.75], [1.26, 6.59, 11.48], [-0.01, 10.72, 12.19], [1.26, 8.65, 12.93], [0.0, 6.58, 13.65], [1.26, 10.7, 14.37], [-0.0, 8.64, 15.13], [1.26, 6.57, 15.84], [0.0, 10.69, 16.55], [1.26, 8.62, 17.34], [0.0, 6.54, 18.0], [1.28, 10.68, 18.73], [-0.06, 8.63, 19.54], [1.25, 6.65, 20.17], [1.0, 10.2, 21.12], [1.32, 8.13, 22.45], [-0.01, 12.25, 22.11], [-0.01, 10.15, 23.39], [1.28, 12.16, 24.18], [-0.02, 8.04, 24.73], [1.26, 10.05, 25.56], [-0.0, 12.1, 26.31], [1.25, 7.97, 26.97], [-0.02, 10.02, 27.73], [1.25, 12.08, 28.46], [-0.01, 7.94, 29.16], [1.25, 9.99, 29.91], [-0.01, 12.05, 30.64], [1.26, 7.91, 31.35], [-0.01, 9.96, 32.09], [1.26, 12.02, 32.81], [-0.0, 7.88, 33.53], [1.26, 9.94, 34.28], [-0.0, 11.99, 34.99], [1.26, 7.86, 35.7], [-0.0, 9.91, 36.47], [1.26, 11.96, 37.16], [-0.0, 7.84, 37.86], [1.26, 9.88, 38.69], [0.0, 11.93, 39.31], [1.26, 7.81, 40.02], [2.53, 8.51, 2.02], [3.79, 6.55, 2.95], [2.53, 10.66, 3.25], [3.8, 8.68, 4.2], [2.53, 6.61, 5.02], [3.79, 10.74, 5.56], [2.53, 8.69, 6.39], [3.79, 6.61, 7.14], [2.53, 10.74, 7.8], [3.79, 8.68, 8.57], [2.53, 6.6, 9.3], [3.79, 10.73, 10.0], [2.52, 8.66, 10.75], [3.79, 6.59, 11.48], [2.53, 10.72, 12.19], [3.79, 8.65, 12.93], [2.52, 6.58, 13.65], [3.79, 10.7, 14.38], [2.52, 8.63, 15.12], [3.78, 6.56, 15.84], [2.52, 10.69, 16.53], [3.77, 8.6, 17.32], [2.51, 6.56, 18.03], [3.79, 10.62, 18.69], [2.49, 8.69, 19.62], [3.77, 6.58, 20.14], [3.8, 10.18, 21.12], [3.84, 8.12, 22.45], [2.45, 12.06, 22.04], [2.52, 10.06, 23.36], [3.77, 12.15, 24.13], [2.53, 8.01, 24.74], [3.77, 10.04, 25.57], [2.52, 12.12, 26.3], [3.78, 7.96, 26.97], [2.52, 10.02, 27.73], [3.78, 12.08, 28.46], [2.52, 7.94, 29.16], [3.78, 9.99, 29.91], [2.52, 12.05, 30.64], [3.78, 7.91, 31.35], [2.52, 9.96, 32.09], [3.78, 12.02, 32.82], [2.52, 7.88, 33.53], [3.79, 9.94, 34.28], [2.52, 11.99, 34.99], [3.79, 7.86, 35.7], [2.53, 9.91, 36.47], [3.79, 11.96, 37.16], [2.53, 7.84, 37.86], [3.79, 9.88, 38.69], [2.53, 11.93, 39.31], [3.79, 7.81, 40.02], [-1.28, 8.16, 22.11]]}, "notes_on_the_results": {"doubts": ["For Zr in place of Cu, with one Cu vacancy, at the boundary: in this narrow cell it can travel through its periodic image, by a closed row of displaced atoms or by leaving a part of itself behind, which is no lone defect's route. Such forms, and the hops whose proposed paths do so, were set aside. ", "For Zr in place of Cu, with one Cu vacancy, at the boundary: its highest hop along [11-1] moves 3 atoms at once, by 6.4 Å in all, in a cell only 8.0 Å wide, so its barrier may depend on that width.", "For Zr as an interstitial, or on a site beside an interstitial Cu atom, at the boundary: at its highest point along [11-1] the two sides have sheared by 0.4 Å, which one defect couldn't do to a wide boundary, so that barrier may depend on the cell's width."]}, "run_times": ["search for forms and paths on the learned potential PET-MAD, 24 runs (107 to 233 atoms): 3 to 4,413 s each on 8 vCPUs (AMD EPYC, Intel Xeon).", "search for forms and paths on the learned potential PET-MAD, 3 runs (231 to 233 atoms): 1,028 to 8,385 s each on 16 vCPUs (AMD EPYC, Intel Xeon).", "force constants on the learned potential PET-MAD, from which DFT's optimiser starts, 33 runs (231 to 233 atoms): 77 to 431 s each on 8 vCPUs (AMD EPYC, Intel Xeon).", "r²SCAN relaxations of forms, paths and saddles in the DFT code, 40 runs (231 to 233 atoms): 15 to 152 s each on one H100.", "r²SCAN single point, with a search for lower electronic states, in the DFT code, 24 runs (108 to 233 atoms): 33 to 145 s each on one H100.", "PBEsol stresses of the perfect crystal, for its lattice, in the DFT code (1 atoms): 4 s on 16 vCPUs (AMD EPYC).", "PBEsol single point, with a search for lower electronic states, in the DFT code, 9 runs (231 to 233 atoms): 47 to 56 s each on one H100.", "RPBE stresses of the perfect crystal, for its lattice, in the DFT code (1 atoms): 5 s on 16 vCPUs (AMD EPYC).", "RPBE single point, with a search for lower electronic states, in the DFT code, 9 runs (231 to 233 atoms): 49 to 60 s each on one H100.", "r²SCAN single point, with a search for lower electronic states, in the DFT code (232 atoms): 110 s on one H200.", "PBEsol single point, with a search for lower electronic states, in the DFT code (232 atoms): 45 s on one H200.", "RPBE single point, with a search for lower electronic states, in the DFT code (232 atoms): 41 s on one H200.", "r²SCAN relaxations of forms, paths and saddles in the DFT code, 5 runs (107 to 108 atoms): 172 to 325 s each on 8 vCPUs (AMD EPYC 9755, Intel Xeon 6975P-C).", "PBEsol single point, with a search for lower electronic states, in the DFT code, 4 runs (107 to 108 atoms): 311 to 636 s each on 8 vCPUs (AMD EPYC, AMD EPYC 9755).", "RPBE single point, with a search for lower electronic states, in the DFT code, 4 runs (107 to 108 atoms): 339 to 738 s each on 8 vCPUs (AMD EPYC, AMD EPYC 9755).", "r²SCAN single point, with a search for lower electronic states, in the DFT code, 5 runs (107 to 108 atoms): 371 to 861 s each on 16 vCPUs (AMD EPYC, AMD EPYC 9755, Intel Xeon 6975P-C)."]}